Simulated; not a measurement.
{"formula": "KCdCrF6", "space_group": "P-31c", "property": "magnetocrystalline anisotropy and orbital moments", "method": {"name": "r²SCAN with spin–orbit coupling, in the projected form, by second variation", "program": "dft", "known_error": "On insulators with first-row d³ or high-spin d⁵ ions in our tests, it missed the measured anisotropy by up to 0.35 meV per magnetic atom. On eight of those in the DFT code, second variation missed by up to 0.13 meV, which was half of that crystal's measured value, and gave the wrong sign for one with a tiny anisotropy. r²SCAN has no unique form for spins that can tilt. On 60 random magnets with small cells, in the DFT code but with older PAW data and coarser k-meshes, the spin–orbit part in its multicollinear form, which we trust less, differed from the projected form's by a median of 21%, and had the other sign for 6. In the projected form, second variation came within 10% of self-consistent runs for 56 of the 58 of those that had both."}, "notes": ["These values belong to the calculated collinear order, which may well not be the real one, and another order would have others.", "The anisotropy is for 0 K, and includes the dipolar energy. We haven't tested the orbital moments against measurements.", "The remaining notes are on the crystal's structure and ground state.", "In our tests on five chlorides and bromides, the gap in r²SCAN with a U was up to 1.5 eV too narrow. We have tested no fluoride, whose gap may be several eV too narrow.", "r²SCAN+U can choose the wrong magnetic order, or give one to a crystal that really has none."], "caution": "Some of these results are doubtful; see the notes after them.", "structure": {"cell": {"a": 5.608, "c": 10.87}, "sites": [["K", "2b", 0, 0, 0], ["Cd", "2c", "1/3", "2/3", 0.25], ["Cr", "2d", "2/3", "1/3", 0.25], ["F", "12i", 0.0422, 0.3916, 0.651]], "relaxed_in": "r²SCAN+U (U = 1 eV on Cr)", "starting_structure": "a calculated one from the Alexandria database"}, "values": {"anisotropy_constant_MJ_per_m3": 0.026, "anisotropy_energy_meV_per_magnetic_atom": 0.024, "easy_axis": "c", "direction_is_clear_of_the_known_error": false, "spin_magnetisation_T": 0.24, "orbital_moments_μB": {"spins along c": {"Cr": -0.025}, "spins along [1 −1 0]": {"Cr": -0.025}}}, "ground_state": {"method": "r²SCAN+U", "program": "dft", "energy_above_hull_meV_per_atom": 24, "magnetic_order": "ferromagnetic", "kind_of_order_is_decided_in_this_method": false}, "notes_on_the_results": {"notes": ["Spin–orbit coupling is added to the collinear state by second variation. In r²SCAN the spin moments within atomic spheres are Cr 2.40 μB. This calculation leaves out the U, so its moments and gap differ from the ground state's. Without spin–orbit coupling, and on a rough k-mesh, the gap is about 3.6 eV.", "The easy axis comes out as c. Spins at right angles to it, along [1 −1 0], cost 0.0239 meV per magnetic atom more, so K = 0.0259 MJ/m³. K is less than semilocal functionals usually miss by in an insulator, so which direction is easier isn't settled.", "In meV per magnetic atom, the energy along [1 −1 0] less that along c is made of +0.0270 from spin–orbit coupling in second variation and −0.0031 from the dipolar fields between the atoms (without a sample's shape). Half the change in each element's spin–orbit energy is K +0.0000, Cd +0.0005, Cr +0.0250, F +0.0016. That splits what two elements cause together equally between them, and would add up to the first part if second order were exact.", "Orbital moments are means over a site's atoms, projected on orthogonalised (Löwdin) atomic orbitals, in second variation, and positive where parallel to the atom's spin.", "The anisotropy field 2|K|/M would be 0.275 T and the hardness 0.76, but no field, magnetic hardness or energy product is given as a value, since K's sign isn't settled.", "The dipolar part is summed over the spin density of the run without spin–orbit coupling. It leaves out each atom's field on itself, taking an atom to be all the points that lie nearest to it. With touching spheres as the atoms, it would be −0.0010 meV per magnetic atom, in place of −0.0031.", "In its projected form, r²SCAN sees the spin density only along the direction that is being tested, so a tilt of the spins away from that direction has no exchange field.", "The finest k-mesh has 384 points, with a smearing of 0.05 eV. The directions are compared by their free energies at that smearing. The PAW data and the cutoff, of 627 eV, are the defaults of the DFT code.", "The remaining notes are on the crystal's structure and ground state.", "The magnetic order is undecided, since the lowest states are too close to rank with confidence."]}, "run_times": {"this_property": ["r²SCAN single point (18 atoms, 48 k-points, spin-polarised): 36 s on 4 vCPUs (Intel Xeon).", "NumPy and SciPy, dipolar sum over the spin density: 29 s on 4 vCPUs (Intel Xeon).", "r²SCAN single point with force-theorem magnetic anisotropy, continued from the converged state (18 atoms, 48 k-points, 384-point k-mesh for the non-self-consistent bands, spin-polarised): 3.9 min on 4 vCPUs (Intel Xeon).", "Together these used 20 vCPU-minutes."]}}